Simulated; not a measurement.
{"material": "amorphous SiO₂/largely crystalline HfO₂ with an oxide layer of 50% Sc and 50% Y", "family": "dipole layers between amorphous silica and largely crystalline hafnia", "design": {"dopant": "Y", "codopant": "Sc", "share": 50}, "added_cations_1e14_per_cm2": {"Sc": 3.63, "Y": 3.63}, "method": "Learned potentials made this structure. NEP89 quenched the two films, and PET-MAD relaxed them, and then, with every mass set to 25 u, melted the middle of the stack at 5000 K, held it at 3200 K for 4.5 ps, cooled it to 1400 K in 9 ps and then to 100 K, and relaxed it. r²SCAN at 500 eV (PAW, Γ point, dipole correction) then relaxed it for up to 12 steps, towards 0.12 eV/Å. Atoms tagged 0 stayed where the potentials put them, and those tagged 2 moved as one body. The undoped stacks' and crystalline oxides' values were calculated beforehand in the DFT code, with the same PAW files. A threshold shift is the vacuum step of a blank, which is the same stack with a layer of HfO₂, less this stack's.", "check_against_measurements": "This method missed its check: for six elements, differences between mean shifts were 0.32 V off, where 0.25 was allowed and predicting no change gives 0.44. That supports a large change's direction, and not its size. The other quantities are unchecked. Measured with Sc alone, in other stacks: −0.05 V for a whole film of its oxide, with fixed charge taken out (Adachi et al., ECS Transactions 11(4), 157, 2007). Measured with Y alone, in other stacks: −0.14 V for 0.1 nm of its oxide, and −0.22 V for 0.7 nm (Zheng et al., IEEE Transactions on Electron Devices, 2022).", "limits": "There is no silicon channel, gate metal or fixed charge, and the layer was put at the interface by hand. The potentials have no explicit long-range electrostatics. PET-MAD's energies favour large dipoles more than r²SCAN's do, so it probably exaggerates differences between layers. The slab's free faces can set its gap. The melt's height is fixed by an assumed volume for each oxide, which the added thickness mostly repeats.", "note": "This is one small glass. Its step scatters from glass to glass by 0.6 to 1.2 V, depending on the layer, so only the mean of many is a prediction. A state's shares are as the DFT code divides it among the atoms, and another division would give other shares.", "zero_of_the_shifts": "The blank only adds HfO₂ to HfO₂, which should shift nothing, yet its vacuum step lies 0.26 ± 0.05 V from that of the stack with no layer, for an unknown cause. So the zero of these shifts is unsure by about that much, and those from the blank were mostly more negative than the measured ones.", "threshold_shift_of_all_cells_V": {"mean": -0.287, "standard_error": 0.081, "cells": 128, "mean_from_the_stack_with_no_layer": -0.023}, "r2SCAN": {"vacuum_step_hafnia_less_silica_eV": -1.49, "slab_gap_eV": 3.815, "highest_filled_state_shares": {"O": 0.94, "Si": 0.03, "Hf": 0.01, "Sc": 0.01, "Y": 0.01}, "lowest_empty_state_shares": {"O": 0.41, "Si": 0.0, "Hf": 0.59, "Sc": 0.0, "Y": 0.0}, "threshold_shift_V": -0.102, "largest_force_left_eV_per_angstrom": 1.045, "dopants": {"Sc": {"effective_coordination_number": 4.49, "oxygen_bond_angstrom": 2.065, "share_of_its_oxygens_on_Si": 0.26, "share_of_its_oxygens_on_Hf": 0.63}, "Y": {"effective_coordination_number": 5.24, "oxygen_bond_angstrom": 2.273, "share_of_its_oxygens_on_Si": 0.4, "share_of_its_oxygens_on_Hf": 0.6}}, "Si_O_Si_bridges": 41, "oxygens_on_one_Si": 14, "O_O_bonds": 0}, "structure_from_the_learned_potentials": {"cell_angstrom": [10.5, 10.5, 29.0], "elements": "O O O Si O O Si O O Si Si Si O O Si Si O Si O Si O Si Si Si O O Si O Si O O O Si Si O O Si O O Si O O Si O O O O O O O O O O Si O Si Si O O Si O O O O O O O O Si O O O O O O O Hf Hf Hf Hf Hf Hf O Hf O Hf O O O O Hf O Hf O O O Hf O O Hf O O O O O O Hf Hf O O O O Hf Hf O O O O O O O O O O Hf O O O O O Hf Hf Hf Hf O Hf O Hf O O O O O Hf O Sc O O Y Y O Sc O O Y O O Sc O O Sc O O Y", "tags": "10010000100000111011110111110010001010000100001011110011000110000111010121122221211111121222112222112211111121212121211121222121221122221212122111111111111111111111", "positions_angstrom": [[1.282, 10.462, 13.052], [1.394, 6.51, 7.543], [8.62, 4.161, 5.286], [9.915, 7.434, 11.101], [8.257, 10.079, 8.826], [5.277, 7.773, 5.758], [3.845, 8.242, 6.326], [9.301, 0.424, 6.724], [4.734, 8.238, 10.348], [4.896, 7.31, 9.036], [1.675, 0.043, 8.911], [8.517, 4.153, 8.414], [9.757, 8.275, 7.457], [2.667, 0.768, 7.874], [8.502, 9.854, 10.41], [7.184, 1.725, 10.993], [6.174, 2.093, 12.176], [6.628, 7.547, 6.612], [2.627, 4.804, 11.034], [8.221, 10.143, 16.255], [4.247, 2.944, 10.13], [4.555, 8.447, 12.015], [4.367, 3.67, 6.328], [4.165, 4.545, 10.619], [9.88, 10.48, 11.011], [0.056, 4.136, 11.461], [8.948, 3.973, 11.378], [9.433, 6.493, 12.266], [2.022, 5.938, 6.161], [6.277, 7.185, 8.178], [8.545, 8.288, 10.748], [3.202, 4.806, 6.194], [3.911, 0.792, 6.864], [8.727, 9.536, 7.375], [6.58, 2.219, 9.57], [3.847, 7.892, 7.93], [0.788, 9.962, 11.596], [3.892, 2.138, 5.906], [4.679, 3.568, 7.918], [0.535, 7.675, 8.264], [0.061, 2.708, 6.455], [8.63, 2.377, 11.201], [7.195, 4.681, 5.956], [7.486, 8.92, 6.544], [1.434, 8.998, 8.508], [0.747, 5.16, 5.444], [1.978, 2.487, 12.115], [3.81, 9.864, 6.083], [0.02, 6.994, 9.648], [7.276, 0.118, 11.092], [4.268, 10.051, 12.227], [4.146, 2.672, 13.535], [7.202, 4.192, 7.494], [10.064, 4.243, 6.105], [5.876, 7.829, 12.677], [1.571, 4.03, 12.026], [5.148, 2.332, 8.846], [7.341, 6.294, 5.895], [0.371, 0.977, 8.71], [5.539, 3.326, 12.97], [1.954, 10.497, 10.53], [2.702, 7.331, 5.571], [9.688, 4.899, 7.557], [8.979, 2.593, 8.53], [5.714, 4.137, 5.478], [5.18, 4.588, 11.971], [6.231, 3.493, 14.433], [8.416, 4.682, 9.948], [9.943, 1.676, 7.579], [4.607, 5.758, 9.609], [5.21, 1.019, 7.86], [0.627, 8.36, 11.722], [9.991, 0.862, 23.714], [4.848, 5.129, 17.96], [3.151, 7.642, 19.614], [1.242, 3.255, 21.698], [2.994, 4.672, 22.18], [1.242, 2.01, 23.286], [8.247, 7.254, 23.289], [8.18, 6.228, 19.57], [6.494, 4.674, 22.179], [10.126, 3.928, 18.362], [8.237, 1.038, 15.479], [8.307, 0.798, 19.702], [1.767, 8.434, 15.751], [2.89, 3.988, 18.201], [6.587, 7.524, 19.465], [8.253, 8.504, 21.707], [4.866, 7.71, 17.622], [1.243, 5.783, 21.899], [9.994, 9.919, 22.192], [1.245, 8.504, 21.706], [4.778, 0.936, 19.696], [8.13, 4.522, 18.514], [9.997, 8.551, 23.669], [2.993, 8.553, 23.662], [8.243, 2.007, 23.284], [2.991, 3.305, 23.654], [2.834, 3.567, 16.262], [6.337, 9.066, 18.099], [9.992, 3.304, 23.66], [4.742, 0.534, 21.895], [9.545, 2.14, 19.038], [6.44, 10.113, 20.022], [6.619, 2.076, 19.755], [6.355, 5.104, 20.11], [4.796, 6.519, 19.535], [10.453, 7.591, 16.672], [4.745, 5.787, 21.891], [3.048, 5.135, 20.012], [6.49, 3.304, 23.65], [0.475, 6.208, 15.375], [2.991, 9.921, 22.188], [3.098, 1.002, 12.876], [2.998, 6.11, 23.708], [6.927, 9.166, 16.167], [8.245, 0.531, 21.9], [2.956, 0.106, 20.002], [1.275, 5.336, 18.067], [8.927, 7.108, 17.985], [2.992, 0.864, 23.71], [1.454, 0.222, 17.584], [1.241, 0.532, 21.901], [4.74, 3.26, 21.696], [6.492, 9.922, 22.188], [0.956, 7.953, 18.392], [6.494, 6.11, 23.707], [3.154, 0.73, 14.897], [8.249, 3.255, 21.698], [8.245, 5.784, 21.896], [2.199, 6.899, 14.195], [6.283, 3.624, 18.582], [4.741, 2.01, 23.28], [4.746, 7.257, 23.286], [9.994, 6.109, 23.712], [9.994, 4.67, 22.184], [4.344, 2.582, 18.583], [1.245, 7.256, 23.29], [9.691, 3.853, 16.458], [6.496, 8.552, 23.66], [4.811, 10.377, 17.982], [4.744, 8.509, 21.704], [6.49, 0.864, 23.708], [1.441, 6.553, 19.736], [6.966, 6.137, 15.215], [0.992, 4.033, 15.244], [8.029, 4.349, 12.652], [3.232, 7.703, 12.704], [4.521, 2.287, 15.655], [0.983, 0.32, 15.346], [8.076, 10.364, 17.927], [1.05, 0.9, 19.372], [3.666, 6.228, 15.174], [1.674, 4.897, 13.453], [7.396, 6.398, 13.118], [9.973, 10.256, 20.117], [10.07, 5.404, 20.043], [8.026, 3.014, 15.414], [9.616, 9.333, 15.941], [6.563, 2.841, 16.812], [5.34, 6.304, 16.126], [0.463, 2.286, 14.801], [1.423, 2.84, 18.806], [2.842, 9.043, 17.775]]}, "structure_after_r2SCAN": {"cell_angstrom": [10.5, 10.5, 29.0], "elements": "O O O Si O O Si O O Si Si Si O O Si Si O Si O Si O Si Si Si O O Si O Si O O O Si Si O O Si O O Si O O Si O O O O O O O O O O Si O Si Si O O Si O O O O O O O O Si O O O O O O O Hf Hf Hf Hf Hf Hf O Hf O Hf O O O O Hf O Hf O O O Hf O O Hf O O O O O O Hf Hf O O O O Hf Hf O O O O O O O O O O Hf O O O O O Hf Hf Hf Hf O Hf O Hf O O O O O Hf O Sc O O Y Y O Sc O O Y O O Sc O O Sc O O Y", "tags": "10010000100000111011110111110010001010000100001011110011000110000111010121122221211111121222112222112211111121212121211121222121221122221212122111111111111111111111", "positions_angstrom": [[1.158, 10.582, 12.925], [1.394, 6.51, 7.543], [8.62, 4.161, 5.286], [9.738, 7.416, 11.05], [8.257, 10.079, 8.826], [5.277, 7.773, 5.758], [3.845, 8.242, 6.326], [9.301, 0.424, 6.724], [4.969, 8.204, 10.39], [4.896, 7.31, 9.036], [1.675, 0.043, 8.911], [8.517, 4.153, 8.414], [9.757, 8.275, 7.457], [2.667, 0.768, 7.874], [8.414, 9.886, 10.405], [7.19, 1.833, 10.991], [6.174, 2.275, 12.138], [6.628, 7.547, 6.612], [2.519, 4.808, 10.608], [7.999, 10.553, 15.653], [4.195, 2.884, 10.083], [4.446, 8.581, 11.946], [4.367, 3.67, 6.328], [4.072, 4.534, 10.372], [9.836, 10.457, 10.923], [0.07, 4.137, 11.122], [8.98, 4.079, 11.369], [9.212, 6.237, 11.944], [2.022, 5.938, 6.161], [6.277, 7.185, 8.178], [8.387, 8.33, 10.813], [3.202, 4.806, 6.194], [3.911, 0.792, 6.864], [8.727, 9.536, 7.375], [6.586, 2.265, 9.55], [3.847, 7.892, 7.93], [0.704, 9.915, 11.548], [3.892, 2.138, 5.906], [4.679, 3.568, 7.918], [0.535, 7.675, 8.264], [0.061, 2.708, 6.455], [8.627, 2.469, 11.215], [7.195, 4.681, 5.956], [7.486, 8.92, 6.544], [1.434, 8.998, 8.508], [0.747, 5.16, 5.444], [2.043, 2.613, 11.962], [3.81, 9.864, 6.083], [-0.028, 7.076, 9.654], [7.252, 0.222, 11.115], [4.292, 10.192, 12.155], [4.129, 2.686, 13.47], [7.202, 4.192, 7.494], [10.064, 4.243, 6.105], [5.444, 7.868, 13.038], [1.55, 4.127, 11.727], [5.148, 2.332, 8.846], [7.341, 6.294, 5.895], [0.371, 0.977, 8.71], [5.362, 3.473, 12.8], [1.923, 10.421, 10.53], [2.702, 7.331, 5.571], [9.688, 4.899, 7.557], [8.979, 2.593, 8.53], [5.714, 4.137, 5.478], [5.014, 4.673, 11.736], [6.116, 4.166, 13.996], [8.305, 4.688, 9.939], [9.943, 1.676, 7.579], [4.57, 5.764, 9.445], [5.21, 1.019, 7.86], [0.369, 8.333, 11.875], [9.692, 1.675, 23.023], [4.583, 5.879, 17.226], [2.895, 8.428, 18.87], [0.943, 4.068, 21.007], [2.695, 5.485, 21.488], [0.942, 2.823, 22.595], [7.948, 8.067, 22.598], [7.873, 6.928, 18.906], [6.195, 5.486, 21.488], [9.878, 4.66, 17.781], [8.332, 1.4, 14.849], [8.004, 1.541, 18.994], [1.496, 8.794, 15.19], [2.616, 4.864, 17.427], [6.304, 8.277, 18.741], [7.954, 9.317, 21.016], [4.55, 8.519, 16.889], [0.944, 6.596, 21.208], [9.695, 10.732, 21.501], [0.946, 9.317, 21.015], [4.49, 1.794, 19.057], [7.872, 5.199, 17.874], [9.698, 9.364, 22.978], [2.694, 9.366, 22.971], [7.944, 2.82, 22.593], [2.692, 4.118, 22.963], [2.477, 3.987, 15.679], [5.972, 9.839, 17.472], [9.693, 4.116, 22.968], [4.443, 1.347, 21.204], [9.31, 2.873, 18.45], [6.105, 10.913, 19.338], [6.332, 2.892, 19.086], [6.045, 5.85, 19.406], [4.511, 7.243, 18.748], [10.27, 7.968, 16.091], [4.446, 6.6, 21.2], [2.751, 5.938, 19.308], [6.192, 4.117, 22.959], [0.185, 6.579, 14.708], [2.692, 10.734, 21.497], [3.004, 1.081, 12.784], [2.699, 6.923, 23.016], [6.619, 9.726, 15.531], [7.946, 1.344, 21.209], [2.677, 0.956, 19.353], [0.944, 6.184, 17.329], [8.714, 7.679, 17.346], [2.694, 1.677, 23.019], [1.045, 0.981, 16.977], [0.942, 1.345, 21.21], [4.441, 4.073, 21.005], [6.193, 10.734, 21.497], [0.645, 8.751, 17.762], [6.196, 6.923, 23.016], [2.831, 0.899, 14.783], [7.95, 4.068, 21.007], [7.946, 6.596, 21.204], [1.897, 7.257, 13.706], [6.043, 4.374, 17.775], [4.442, 2.823, 22.589], [4.447, 8.07, 22.595], [9.694, 6.922, 23.021], [9.695, 5.483, 21.493], [4.046, 3.384, 17.857], [0.946, 8.068, 22.599], [9.468, 4.333, 15.91], [6.197, 9.365, 22.968], [4.517, 11.27, 17.271], [4.445, 9.322, 21.012], [6.191, 1.677, 23.017], [1.18, 7.41, 19.084], [6.915, 6.579, 14.942], [0.69, 4.475, 14.675], [8.226, 4.333, 12.796], [2.948, 8.002, 12.175], [4.155, 2.508, 15.624], [0.368, 0.917, 14.856], [7.788, 10.962, 17.278], [0.756, 1.726, 18.751], [3.383, 6.74, 14.759], [1.625, 5.183, 12.986], [7.148, 6.317, 12.948], [9.666, 11.036, 19.452], [9.796, 6.149, 19.394], [7.974, 3.392, 14.785], [9.334, 9.669, 15.374], [6.415, 3.175, 16.272], [5.184, 7.39, 15.143], [0.101, 2.807, 14.071], [1.201, 3.692, 18.192], [2.503, 9.81, 16.948]]}, "run_times": ["melt and quench of 2 cells with the learned potential PET-MAD, 64 runs (164 atoms): 2,066 to 5,312 s each on 4 vCPUs (AMD EPYC, Intel Xeon).", "r²SCAN relaxation, 128 runs (164 atoms): 88 to 698 s each on 16 vCPUs (AMD EPYC, Intel Xeon).", "HSE06 single point, 4 runs (164 atoms): 453 to 908 s each on 16 vCPUs (AMD EPYC, Intel Xeon)."]}